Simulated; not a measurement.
{"formula": "CaMgPtIn", "space_group": "Amm2", "property": "plasma frequency and Fermi velocity", "method": {"name": "r²SCAN", "program": "The DFT code and BoltzTraP2 26.3.1", "known_error": "In our tests on 28 metals, its plasma frequencies missed the measured ones by 13% in the median and were mostly too high, most of all in the magnets Fe and FeSn, at 1.7 and 2.6 times the measured."}, "notes": ["BoltzTraP2 interpolated the bands from 1367 irreducible k-points. The sums over the Fermi surface are at 300 K, without spin–orbit coupling. The plasma frequency is Drude's, unscreened. All electrons are taken to have one mean free path λ, which isn't calculated. Correlations that make electrons heavier are left out."], "values": {"plasma_frequency_eV": 4.01, "rms_fermi_velocity_1e5_m_per_s": 6.31, "resistivity_times_mean_free_path_1e-16_ohm_m2": 20.2, "lowest_plasma_frequency_eV": 3.21, "highest_plasma_frequency_eV": 4.94, "resistivity_times_mean_free_path_along_best_axis_1e-16_ohm_m2": 12.8, "resistivity_times_mean_free_path_along_worst_axis_1e-16_ohm_m2": 30.5}, "structure": {"cell": {"a": 8.21, "b": 4.223, "c": 10.366}, "sites": [["Ca", "2a", 0, 0, 0], ["Ca", "2b", 0.5, 0, 0.124], ["Mg", "4c", 0.1945, 0, 0.7166], ["Pt", "2a", 0, 0, 0.283], ["Pt", "2b", 0.5, 0, 0.8371], ["In", "4c", 0.2985, 0, 0.4143]], "relaxed_in": "r²SCAN", "starting_structure": "a calculated one from the Open Quantum Materials Database"}, "ground_state": {"method": "r²SCAN", "program": "dft", "energy_above_hull_meV_per_atom": 13, "magnetic_order": "none"}, "notes_on_the_results": {"notes": ["The plasma frequency is 4.94 eV along b, 3.68 along a and 3.21 along c, with a root mean square of 4.01. On their own k-mesh, these sums have 0.35 states per eV and atom at the Fermi level.", "The resistivity times λ is 12.8 × 10⁻¹⁶ Ω m² along b, 26.7 along a and 30.5 along c, with a harmonic mean of 20.2.", "The remaining notes are on the crystal's structure and ground state.", "The crystal lies 13 meV per atom above another structure of this formula, one from OQMD in space group Cmc2_1."]}, "run_times": {"this_property": ["r²SCAN single point with band energies (8 atoms, 240 k-points, bands at 88 k-points): 31 s on 4 vCPUs (AMD EPYC).", "r²SCAN single point with band energies, 6 runs (8 atoms, 240 k-points): from 15 s (bands at 204 k-points) to 38 s (bands at 1,367 k-points) on 16 vCPUs (AMD EPYC), summing to 2.5 min.", "BoltzTraP2, band interpolation and Boltzmann transport, 4 runs (8 atoms, 6 bands): from 6 s (88 irreducible k-points) to 12 s (1,367 irreducible k-points) on 4 vCPUs (AMD EPYC), summing to 31 s.", "Together these used 44 vCPU-minutes."]}}